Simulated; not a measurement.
{"formula": "Pb4GeTeS4", "space_group": "R3m", "property": "effective masses", "method": {"name": "r²SCAN+rVV10 without spin–orbit coupling or phonons, as the bare bands' conductivity masses, averaged over each edge's carriers at 300 K", "program": "The DFT code and BoltzTraP2 26.3.1"}, "notes": ["A carrier's mass is the harmonic mean over directions.", "The distance to the next band is the least at one k-point, among the states within 0.1 eV of the edge.", "Spin–orbit coupling on its heavy atoms can change the masses markedly.", "Coordinates of k are in the reciprocal axes of the conventional cell.", "The remaining notes are on the crystal's structure and ground state.", "The ground state's two gaps alone don't show whether spin–orbit coupling has inverted the bands.", "Without spin–orbit coupling, the gap in r²SCAN+rVV10 of a compound of Pb, Bi or Po can be far wider than the real one, as it is in PbTe and Bi₂Te₃.", "With spin–orbit coupling a gap in r²SCAN+rVV10 is usually too narrow, unless the bands are inverted, so it needn't be nearer the real one than the gap without."], "caution": "Some of these results are doubtful; see the notes after them.", "structure": {"cell": {"a": 4.194, "c": 52.036}, "sites": [["Pb", "3a", 0, 0, 0], ["Pb", "3a", 0, 0, 0.1995], ["Pb", "3a", 0, 0, 0.3997], ["Pb", "3a", 0, 0, 0.7996], ["Ge", "3a", 0, 0, 0.5928], ["Te", "3a", 0, 0, 0.29], ["S", "3a", 0, 0, 0.0965], ["S", "3a", 0, 0, 0.4964], ["S", "3a", 0, 0, 0.6966], ["S", "3a", 0, 0, 0.8962]], "relaxed_in": "r²SCAN+rVV10", "starting_structure": "a calculated one, made by putting other elements into a structure from the Materials Project or the Crystallography Open Database and relaxing it with the learned potential PET-OMat"}, "values": {"electron_mass_mₑ": 0.21, "electron_masses_by_direction_mₑ": {"in the ab plane": 0.22, "along c": 0.19}, "electron_density_of_states_mass_mₑ": 0.4, "effective_density_of_conduction_states_at_300_K_per_cm3": 6.5e+18, "conduction_bottom_at": "zone-boundary point k = (0.5, 0, 0.5)", "distance_to_the_next_conduction_band_eV": 0.98, "hole_mass_mₑ": 0.19, "hole_masses_by_direction_mₑ": {"in the ab plane": 0.22, "along c": 0.15}, "hole_density_of_states_mass_mₑ": 0.39, "effective_density_of_valence_states_at_300_K_per_cm3": 6.1e+18, "valence_top_at": "zone-boundary point k = (0.5, 0, 0.5)", "distance_to_the_next_valence_band_eV": 0.53}, "ground_state": {"method": "r²SCAN+rVV10", "program": "dft", "energy_above_hull_meV_per_atom": 52, "magnetic_order": "none"}, "notes_on_the_results": {"notes": ["Spin–orbit coupling may invert these bands, which would make these masses false."], "on_the_method": {"known_error": "Spin–orbit coupling takes much of this crystal's gap, so these masses can be far off, which our tests don't cover."}}, "run_times": {"this_property": ["r²SCAN+rVV10 single point with band energies (10 atoms, 49 k-points, bands at 28 k-points): 20 s on 4 vCPUs (Intel Xeon).", "r²SCAN+rVV10 single point with band energies, 5 runs (10 atoms, 49 k-points): from 16 s (bands at 256 k-points) to 51 s (bands at 263 k-points) on 16 vCPUs, summing to 2.1 min.", "BoltzTraP2, band interpolation and Boltzmann transport (10 atoms, 3 bands, 662 irreducible k-points): 15 s on 4 vCPUs (AMD EPYC).", "Together these used 36 vCPU-minutes."]}}